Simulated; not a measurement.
{"formula": "Co2FeGe", "space_group": "P4/mmm", "property": "magnetocrystalline anisotropy and orbital moments", "method": {"name": "r²SCAN with spin–orbit coupling, in the projected form, by second variation, summed by tetrahedra, without the spins' canting", "program": "dft", "known_error": "On 20 ferromagnetic metals in our tests, given their measured structures and orders, it had the measured easy direction for 16 and the anisotropy constant within a factor of two for 10, but another order can reverse its sign. r²SCAN has no unique form for spins that can tilt. On 60 random magnets with small cells, in the DFT code but with smearing, older PAW data and coarser k-meshes, the spin–orbit part in its multicollinear form, which we trust less, differed from the projected form's by a median of 21%, and had the other sign for 6."}, "notes": ["The anisotropy is for 0 K, and includes the dipolar energy. We haven't tested the orbital moments against measurements.", "The remaining notes are on the crystal's structure and ground state.", "r²SCAN puts the magnetic metals Cr, Fe and Co too low in energy beside many of their compounds, so one that has been made can seem unstable, most of all where that element is among its competing phases.", "r²SCAN can give a metal moments that are too large, or that the real one lacks, and can choose the wrong order."], "values": {"anisotropy_constant_MJ_per_m3": -0.78, "anisotropy_energy_meV_per_magnetic_atom": -0.075, "easy_plane_at_right_angles_to": "c", "direction_is_clear_of_the_k_point_error": true, "field_that_turns_it_out_of_the_plane_T": 1.3, "spin_magnetisation_T": 1.47, "orbital_moments_μB": {"spins along c": {"Co": 0.041, "Fe": 0.049}, "spins along a": {"Co": 0.045, "Fe": 0.052}}}, "measured": ["Measured on Co2FeGe (Fm-3m): saturation moment per atom 1.39 μB (at 4.2 or 5 K).", "Measured on FeCo2Ge (Fm-3m): saturation moment per atom 1.427 μB (polycrystal, 1.8 K, VSM).", "Measured on FeCo2Ge (Fm-3m): saturation moment per atom 1.525 μB (polycrystal, magnetometry)."], "structure": {"cell": {"a": 4.003, "c": 2.91}, "sites": [["Co", "2e", 0, 0.5, 0.5], ["Fe", "1a", 0, 0, 0], ["Ge", "1c", 0.5, 0.5, 0]], "relaxed_in": "r²SCAN", "starting_structure": "a calculated one from the Open Quantum Materials Database"}, "ground_state": {"method": "r²SCAN", "program": "dft", "energy_above_hull_meV_per_atom": 50, "magnetic_order": "ferromagnetic"}, "notes_on_the_results": {"notes": ["Spin–orbit coupling is added to the collinear state by second variation. In r²SCAN the spin moments within atomic spheres are Co 1.53, Fe 3.12 μB. The magnetic atoms are taken to be those of Co and Fe.", "The spins lie in the plane at right angles to c. Along c they cost 0.075 meV per magnetic atom more, so K = −0.78 MJ/m³, to within about 0.02 from the k-points and how they are summed.", "In meV per magnetic atom, the energy along a less that along c is made of −0.088 from spin–orbit coupling in second variation with smearing, −0.001 from removing the smearing and +0.014 from the dipolar fields between the atoms (without a sample's shape). Half the change in each element's spin–orbit energy is Co −0.045, Fe −0.037, Ge −0.005. That splits what two elements cause together equally between them, and would add up to the first part if second order were exact.", "Orbital moments are means over a site's atoms, projected on orthogonalised (Löwdin) atomic orbitals, in second variation, and positive where parallel to the atom's spin.", "As a magnet it has no easy axis, and so no magnetic hardness.", "The dipolar part is summed over the spin density of the run without spin–orbit coupling. It leaves out each atom's field on itself, taking an atom to be all the points that lie nearest to it. With touching spheres as the atoms, it would be +0.013 meV per magnetic atom, in place of +0.014.", "In its projected form, r²SCAN sees the spin density only along the direction that is being tested, so a tilt of the spins away from that direction has no exchange field. Symmetry lets the spins cant when they lie along some of these directions. The projected form leaves out the energy of that canting, which can exceed the whole anisotropy, and reverse its sign.", "The finest k-mesh has 8,424 points. The directions' energies are summed on it by tetrahedra, which have no smearing but converge more slowly with the k-mesh. The density, the spin and orbital moments and the elements' shares have a Gaussian smearing of 0.1 eV. The PAW data and the cutoff, of 561 eV, are the defaults of the DFT code.", "The remaining notes are on the crystal's structure and ground state.", "The crystal lies 50 meV per atom above another structure of this formula, one from the Materials Project in space group Fm-3m."]}, "run_times": {"this_property": ["r²SCAN single point (4 atoms, 1,053 k-points, spin-polarised): 11 s on 4 vCPUs (Intel Xeon).", "NumPy and SciPy, dipolar sum over the spin density: 1 s on 4 vCPUs (Intel Xeon).", "r²SCAN single point with force-theorem magnetic anisotropy, continued from the converged state (4 atoms, 1,053 k-points, 8,424-point k-mesh for the non-self-consistent bands, spin-polarised): 84 s on 4 vCPUs (Intel Xeon).", "Together these used 6.4 vCPU-minutes."]}}